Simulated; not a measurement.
{"formula": "SrAs", "space_group": "P-62m", "property": "point defect", "of": {"defect": "Si on As's site", "site": ["As", "2e", 0, 0, 0.298]}, "method": {"name": "DD-RSH-CAM supercell at one k-point, with the atoms held where r²SCAN+rVV10 left them after a search in PBEsol, and corrected for its size", "program": "VASP 6.6.1, with our DFT code for the band gap and the permittivities, and pydefect 0.10.1 for the correction", "known_error": "Four deep acceptors' levels were 0.4 to 1.2 eV deeper than measured."}, "notes": ["Charges from +3 to −1 were calculated, in a supercell of 48 atoms whose images lie 10.3 Å apart. There, at one mean-value k-point, away from Γ, VASP relaxed 15 defect structures with PBEsol, and then, with r²SCAN+rVV10, the best at each charge that the defect held. A relaxation stops, often at its first step in the second functional, once it is predicted to gain under 4 meV more in the first or 8 meV in the second, and that gain is counted. One that runs out of steps may have up to 50 meV left. The size correction (after Kumagai and Oba) uses a static permittivity of 9.4 to 15.6 by axis. Of two sites it is on the one that is lowest at a charge of −1, by 0.02 eV in PBEsol. Its other charges were started only there, and on another site its levels may differ.", "Each charge's spin was chosen at a k-point that splits degenerate levels, and in PBEsol unless another came close there, so a higher one may be the true one. Only the nearest neighbours are listed, so longer bonds may be left out."], "caution": "Some of these results are doubtful; see the notes after them.", "values": {"host_band_gap_eV": 0.86}, "structure": {"cell": {"a": 8.268, "c": 6.188}, "sites": [["Sr", "3f", 0.3116, 0, 0], ["Sr", "3g", 0.646, 0, 0.5], ["As", "2e", 0, 0, 0.298], ["As", "4h", "1/3", "2/3", 0.2076]], "relaxed_in": "r²SCAN+rVV10", "starting_structure": "a calculated one from the Materials Project"}, "ground_state": {"method": "r²SCAN+rVV10", "program": "our DFT code", "energy_above_hull_meV_per_atom": 0, "magnetic_order": "none"}, "notes_on_the_results": {"notes": ["VASP then ran DD-RSH-CAM on two of the defect's structures and on the perfect cell, with the atoms held. Those are the states that were stable in r²SCAN or might become so, and the hybrid hasn't tested any other charge. The valence-band top is the perfect cell's highest level, moved by r²SCAN's step from its k-point to the true top, and the gap of 0.9 eV is DD-RSH-CAM's by our DFT code. DD-RSH-CAM's share of exact exchange falls from 100% at short range to 14% at long range, which is the inverse of the crystal's electronic permittivity, and is half way between at 0.4 Å.", "As the Fermi level rises through the gap, the defect's charge seems to go from +1 to −1. (+1/−1) isn't settled: at a charge of 0, a further electron may well be held like the one before it, but this method can't show by how much. Whatever that state's energy, the charges +1 and −1 cross 0.69 eV above the valence-band top and 0.18 eV below the conduction-band bottom, so the donor level is at least that deep. The charge of −1 may not be stable at all, since the state at a charge of 0 may lie lower.", "Counting from the valence-band top, the study from r²SCAN+rVV10's energies, in HSE06's gap of 0.7 eV, has (+1/−1) unsettled at 0.50 eV.", "At a charge of −1, it has 1 As at 2.43 Å, where As had 1 As at 2.50 Å. At a charge of +1, with two unpaired electrons and 62% of the atoms' spin on one Si and one As, it has 1 As at 2.29 Å, where As had 1 As at 2.50 Å.", "Not every starting structure settled in the search for a distortion that traps a hole at a charge of −1, so a lower state at a charge of 0 may have been missed.", "The remaining notes are on the crystal's structure and ground state.", "In r²SCAN+rVV10, a gap as narrow as this crystal's is often half the real one, or less."]}, "run_times": {"this_property": ["Our DFT code, r²SCAN DFPT permittivity and Born charges with their ground state (12 atoms, 80 k-points, 252-point k-mesh for the density and further k-points of its own for the field's response): 86 s on 16 vCPUs (AMD EPYC).", "Our DFT code, RPA@r²SCAN dielectric matrix at one q-point with its ground state (12 atoms, 2 k-points, 1,528 empty bands, 150 eV screening cutoff): 41 s on 16 vCPUs (AMD EPYC).", "Our DFT code, DD-RSH-CAM single point (12 atoms, 80 k-points): 1.7 min on 16 vCPUs (AMD EPYC).", "Our DFT code, DD-RSH-CAM's screened stand-in single point with band energies (12 atoms, 80 k-points, bands at 1 k-point): 2.2 min on 16 vCPUs (AMD EPYC).", "Our DFT code, r²SCAN single point, 2 runs (12 atoms): 14 s (36 k-points) and 22 s (150 k-points) on 4 vCPUs (AMD EPYC).", "Our DFT code, r²SCAN single point with band energies (12 atoms, 80 k-points, bands at 64 k-points): 15 s on 16 vCPUs (AMD EPYC).", "Our DFT code, r²SCAN single point with band energies, 3 runs (12 atoms, 80 k-points): from 16 s (bands at 6 k-points) to 21 s (bands at 12 k-points) on 4 vCPUs (AMD EPYC), summing to 54 s.", "Our DFT code, HSE06 single point with band energies (12 atoms, 80 k-points, bands at 1 k-point): 72 s on 16 vCPUs (AMD EPYC).", "Our DFT code, r²SCAN DFPT Γ-point phonons, permittivity and Born charges with their ground state (12 atoms, 80 k-points, 252-point k-mesh for the density and further k-points of its own for the field's response): 2.8 min on 16 vCPUs (AMD EPYC).", "pydefect, finite-size charge corrections, 19 runs: 2 to 5 s each on 4 vCPUs, summing to 49 s.", "Its runs, timed or not, include those on the perfect crystal, and the semilocal search for the defect's structures."]}}